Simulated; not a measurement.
{"formula": "Sb2Te3", "space_group": "R-3m", "property": "a dopant's or impurity's charge states, levels and formation energy", "of": {"defect": "B on Sb's site"}, "series": ["Guests on Sb's site in Sb2Te3 (R-3m)", "B on Sb's site in different crystals"], "results": {"r²SCAN+rVV10": {"method": {"name": "r²SCAN+rVV10 supercell at one k-point, searched from several starting structures in PBEsol, corrected for its size, and set against HSE06's band edges, with the energies of the states that are stable or nearly so from a larger supercell of 95 atoms at four k-points", "program": "VASP 6.6.1 for the supercells and the alignment of the band edges, and our DFT code for the host's permittivities, gap in HSE06 and competing phases, with our own scripts for the search, the relaxations and the size correction", "known_error": "As it's run here, against 16 measured levels of s and p elements on a site (12 in Si or Ge), this method was 0.09 eV off on average, or 7% of the gap (34% at worst), where guessing mid-gap is 31% off. That passed our mark. It gave no value for 2 more. For impurities of all sorts it missed our pass mark in Ge, since it lacked over a fifth of the levels and it often mistook the change from one guest to another: 29 levels were 24% of the gap off on average, and mostly too high. The tests of the method as it's run here weren't blind: the calculation, and our rules for which values count, were refined after results on those cases had been seen, though nothing was fitted to them. Formation energies were checked only for 8 interstitial 3d metals in Si, and were 0.43 eV (16%) from measured ones on average, and mostly too low.", "formation_energies": "They are VASP's, all shifted by under 0.01 eV, which is our DFT code's difference from it on single points at a charge of 0, each with its own elements. That is because VASP's PAW files here are lighter."}, "values": {"host_band_gap_in_HSE06_eV": 0.43, "stable_charges": [0], "further_charges_may_be_stable": true, "transition_levels": [], "formation_energy_with_fermi_level_at_valence_band_top_eV": {"0": 1.55}, "formation_energy_with_fermi_level_in_mid_gap_eV": 1.55, "growth_for_these_energies": {"favours_the_defect": "most", "chemical_potentials_from_elements_at_0_K_eV": {"B": 0.0, "Sb": -0.33}, "in_equilibrium_with": ["elemental B", "elemental Te"]}}, "bader_charges": {"method": "Bader's partition of r²SCAN+rVV10's density in our DFT code, on VASP's structures and spins, in units of e. They are usually much smaller than formal charges.", "by_the_cell's_charge": {"0": {"guest": -0.01, "atom_that_it_replaces": 0.59, "nearest_neighbours": [{"element": "Te", "count": 3, "mean_charge": -0.2, "in_the_perfect_crystal": -0.35}]}}}, "second_code": {"method": "Our DFT code repeated the stable states in r²SCAN+rVV10 as single points on VASP's structures and spins, with its own PAW files and its own energies of the elements. It then searched each for a lower electronic state, with the spin free and the atoms held. The structures, the band edges, any change in a larger supercell and any hydrogen-like estimate are taken from the first calculation, so those aren't checked.", "formation_energy_from_the_elements_in_mid_gap": {"VASP_eV": 1.88, "dft_eV": 1.88, "difference_as_percent": 0.2}, "search_by_charge": {"0": "It found no state more than 0.05 eV lower."}}}, "HSE06": {"method": {"name": "HSE06 supercell at one k-point, with the atoms relaxed from where r²SCAN+rVV10 left them after a search in PBEsol, and corrected for its size, with r²SCAN+rVV10's changes of energy in a larger supercell of 95 atoms at four k-points", "program": "Our DFT code, after the semilocal runs in VASP 6.6.1, with our own scripts for the search, the relaxations and the size correction", "known_error": "As it's run here, against 18 measured levels of s and p elements on a site (13 in Si or Ge), this method was 0.08 eV off on average, or 9% of the gap (36% at worst), and mostly too high, where guessing mid-gap is 32% off. That passed our mark. For impurities of all sorts it missed our pass mark in Ge, since it lacked over a fifth of the levels and it often mistook the change from one guest to another: 30 levels were 24% of the gap off on average, and mostly too high. The tests of the method as it's run here weren't blind: the calculation, and our rules for which values count, were refined after results on those cases had been seen, though nothing was fitted to them."}, "values": {"host_band_gap_eV": 0.47, "stable_charges": [0], "further_charges_may_be_stable": true, "transition_levels": []}}, "DD-RSH-CAM": {"method": {"name": "DD-RSH-CAM supercell at one k-point, with the atoms relaxed from where r²SCAN+rVV10 left them after a search in PBEsol, and corrected for its size, with r²SCAN+rVV10's changes of energy in a larger supercell of 95 atoms at four k-points", "program": "Our DFT code, after the semilocal runs in VASP 6.6.1, with our own scripts for the search, the relaxations and the size correction", "known_error": "As it's run here, against 16 measured levels of s and p elements on a site (13 in Si or Ge), this method was 0.10 eV off on average, or 10% of the gap (42% at worst), and mostly too high, where guessing mid-gap is 31% off. That passed our mark. It gave no value for 2 more. For impurities of all sorts it missed our pass mark in Ge, since it lacked over a fifth of the levels and it often mistook the change from one guest to another: 30 levels were 23% of the gap off on average, and mostly too high. The tests of the method as it's run here weren't blind: the calculation, and our rules for which values count, were refined after results on those cases had been seen, though nothing was fitted to them."}, "values": {"host_band_gap_eV": 0.28, "stable_charges": [0], "further_charges_may_be_stable": true, "transition_levels": []}}}, "agreement": "The functionals r²SCAN+rVV10, HSE06 and DD-RSH-CAM agree that this defect stays neutral, with no donor or acceptor level. Further charges may be stable in each. These results aren't independent: the hybrids start from r²SCAN+rVV10's structures and spins, or from each other's, and try no other charge, and r²SCAN+rVV10 takes HSE06's band edges.", "formation_energy_from_the_elements_in_mid_gap": {"about": "The guest comes from its element at 0 K, and any atom that it replaces returns to its own, so no compound limits their chemical potentials. The Fermi level is in the middle of HSE06's gap, and each method has its own lowest charge there. The elements have r²SCAN's structures and magnetic orders in each method, but for weak moments and moves worth under 0.05 eV, and any change that r²SCAN found in a larger supercell is added in each. Unless it's noted otherwise, the r²SCAN and rev-vdW-DF2 values are VASP's, shifted by our DFT code's difference from it on single points in r²SCAN. The HSE06 value comes from the same code and supercells as its levels, with no dispersion forces. The rev-vdW-DF2 value comes from single points in VASP on r²SCAN's structures and spins, at each charge within 0.5 eV of the lowest in r²SCAN. HSE06's and rev-vdW-DF2's formation energies haven't been checked against measurements.", "r²SCAN+rVV10": {"program": "VASP, shifted towards our DFT code", "charge": 0, "energy_eV": 1.88}, "HSE06": {"program": "our DFT code", "charge": 0, "energy_eV": 1.82, "by_charge_with_fermi_level_at_valence_band_top_eV": {"0": 1.82}}, "rev-vdW-DF2": {"program": "VASP, shifted towards our DFT code", "charge": 0, "energy_eV": 1.97}, "agreement": {"on_the_sign": "they agree", "spread_eV": 0.15, "spread_as_percent_of_the_mean_size": 8}}, "explaining_quantities": {"about": "These are for the first supercell, and the charges that came out stable, except those whose energy is only an estimate. Each functional relaxes from the last one's structure, and stops once it's predicted to gain under 8 meV more (16 in r²SCAN, after its first step), so distances may be a few hundredths of an Å off its own minimum, or still the last one's. One k-point can split bonds that should be equal, by as much as 6% for a soft centre in a narrow gap, and so a splitting of that size doesn't show a real distortion. A guest's move off its site may be false too. Orbitals are Kohn–Sham ones at the supercell's one k-point, which misses the band edges, and count from that functional's own valence-band top with no correction for the cell's charge, so they aren't transition levels. The nearest atoms needn't all be bonded.", "host_band_edges_on_r²SCAN+rVV10's_structure_with_the_mean_potentials_aligned": {"r²SCAN+rVV10": {"valence_band_top_eV": 0.0, "conduction_band_bottom_eV": 0.26}, "HSE06": {"valence_band_top_eV": -0.16, "conduction_band_bottom_eV": 0.27}}, "host_static_permittivity_in_r²SCAN_principal_values": [32.1, 232.4, 232.4], "r²SCAN+rVV10": {"moments_and_shares": "within VASP's atomic spheres", "nearest_atoms_of_the_replaced_atom_Å": {"Te": [2.98, 3.01, 3.02, 3.16, 3.16, 3.17]}, "by_charge": {"0": {"nearest_atoms_Å": {"Te": [2.18, 2.18, 2.19, 4.05, 4.07, 4.11]}, "guest_off_its_site_Å": 1.28, "largest_move_of_a_host_atom_Å": 0.38, "the_cell's_moment_μB": 0, "highest_filled_orbital": {"eV": -0.36, "percent_on_the_guest": 1}, "lowest_empty_orbital": {"eV": 0.27, "percent_on_the_guest": 5}}}}, "HSE06": {"moments_and_shares": "Hirshfeld's and Voronoi's, in our DFT code", "nearest_atoms_of_the_replaced_atom_Å": {"Te": [2.97, 3.0, 3.0, 3.15, 3.16, 3.16]}, "by_charge": {"0": {"nearest_atoms_Å": {"Te": [2.17, 2.18, 2.18, 4.07, 4.08, 4.12]}, "guest_off_its_site_Å": 1.28, "largest_move_of_a_host_atom_Å": 0.38, "the_cell's_moment_μB": 0, "highest_filled_orbital": {"eV": -0.35, "percent_on_the_guest": 1}, "lowest_empty_orbital": {"eV": 0.57, "percent_on_the_guest": 4}}}}, "DD-RSH-CAM": {"moments_and_shares": "Hirshfeld's and Voronoi's, in our DFT code", "nearest_atoms_of_the_replaced_atom_Å": {"Te": [2.98, 3.0, 3.01, 3.16, 3.17, 3.17]}, "by_charge": {"0": {"nearest_atoms_Å": {"Te": [2.18, 2.18, 2.18, 4.08, 4.09, 4.13]}, "guest_off_its_site_Å": 1.28, "largest_move_of_a_host_atom_Å": 0.37, "the_cell's_moment_μB": 0, "highest_filled_orbital": {"eV": -0.37, "percent_on_the_guest": 2}, "lowest_empty_orbital": {"eV": 0.37, "percent_on_the_guest": 5}}}}}, "structure": {"host": {"relaxed_in": "r²SCAN+rVV10", "relaxed_by": "our DFT code", "cell": {"a": 4.286, "c": 30.922}, "sites": [["Sb", "6c", 0, 0, 0.3973], ["Te", "3a", 0, 0, 0], ["Te", "6c", 0, 0, 0.2145]], "starting_structure": "a measured one from the Crystallography Open Database"}, "defect_in_r²SCAN+rVV10": {"supercell_vectors_Å": [[10.716, -3.712, 0.0], [-4.286, 2.475, -10.307], [0.0, 14.849, 0.0]], "the_16_nearest_atoms_from_the_guest_by_charge_Å": {"0": [["Te", -1.87, -1.07, 0.33], ["Te", 1.88, -1.05, 0.35], ["Te", 0.04, 2.17, 0.28], ["Te", -2.05, 1.24, -3.26], ["Te", 0.1, -2.42, -3.28], ["Te", 2.15, 1.23, -3.28], ["Te", -2.06, 1.32, 3.39], ["Te", 0.08, -2.48, 3.39], ["Te", 2.21, 1.27, 3.41], ["Sb", -1.95, -3.7, -1.38], ["Sb", -2.16, 3.65, -1.3], ["Sb", -4.25, 0.1, -1.37], ["Sb", 4.3, 0.12, -1.32], ["Sb", 2.14, -3.75, -1.33], ["Sb", 2.28, 3.69, -1.38], ["Te", 0.05, -4.96, 0.42]]}}}, "notes": {"on all the methods": ["Charges from 0 to −2 were calculated, in a supercell of 50 atoms whose images lie 11.3 Å apart. There, at one mean-value k-point, away from Γ, VASP relaxed 27 defect structures with PBEsol, and then, with r²SCAN+rVV10, the best at each charge that the defect held. A relaxation stops, often at its first step in the second functional, once it is predicted to gain under 4 meV more in the first or 8 meV in the second (16 after its first step), and that gain is counted. One that runs out of steps may have up to 50 meV left. The size correction (after Kumagai and Oba) uses a static permittivity of 32 to over 200 by axis. Across a direct gap of only 0.29 eV that permittivity may be too large, and so the correction too small. It may also be unconverged. Of the structures in PBEsol, 12 began from random distortions, at a charge of 0. Where PBEsol left other forms near the best there, the lowest few were relaxed in r²SCAN+rVV10 too. That stage found no clearly lower state that is counted.", "No run was made at a positive charge, since the search stops where PBEsol shows no level of the defect's own for more holes, so such a state isn't ruled out.", "Only the nearest neighbours are listed, so longer bonds may be left out.", "Every value leaves out spin–orbit coupling, which in r²SCAN+rVV10 narrows the host's gap by 0.16 eV (59%).", "The host was relaxed with its symmetry kept. On a coarser k-mesh that both codes took, VASP's gap with the supercell's PAW files differs from our DFT code's in HSE06 by −0.080 eV (−18.4%), and in DD-RSH-CAM by −0.078 eV (−27.9%). The conduction-band bottom is set by our DFT code's gap, so depths below it from VASP's cells would change by as much against VASP's own.", "DD-RSH-CAM's share of exact exchange comes from the electronic permittivity in r²SCAN, and wasn't made self-consistent. Fitted to the screening in the random-phase approximation on r²SCAN's bands, its inverse range is 1.18 Å⁻¹.", "Spin–orbit coupling closes the host's gap in r²SCAN, or nearly does, and may invert its bands, so that gap's change may understate how far the edges move.", "The search can still miss a lower structure. In 91 settled defects of a random sample, twelve further random starting structures at each charge that they held lowered the least energy at some Fermi level by over 0.1 eV in 11, in r²SCAN's first supercell. The median of those falls was 0.4 eV (17% of the gap), and the largest 1.9 eV. Counting unstable charges too, 27 of 424 states fell by over 0.1 eV. This record's values include no such further random structures.", "To scale any error here, 0.1 eV is 23% of this crystal's gap in HSE06. The tests and other runs of ours that the methods' notes cite mostly used earlier builds of the programs."], "on r²SCAN+rVV10": ["Aligned by the mean electrostatic potential, HSE06's valence-band top lies 0.16 eV below r²SCAN+rVV10's, and its conduction-band bottom 0.02 eV above r²SCAN+rVV10's, whose gap is 0.26 eV with the supercell's settings. Unless it is said below, a deep level stays put while those edges move, so its depth changes by that edge's shift.", "With r²SCAN+rVV10, VASP also relaxed the states that are stable or nearly so in a larger supercell, of 95 atoms whose images lie 14.9 Å apart, and corrected them likewise. That changed their energies by +0.10 eV at 0. In that cell they and the perfect crystal were last relaxed with four k-points in place of one, which by itself changed their energies by up to 0.08 eV. The results include those changes, while the structures are the first cell's. Any other charge takes the change of the nearest one that was repeated. Counting from the valence-band top, the first cell alone gave no level in the gap. A still larger cell might move the formation energy by up to as much again, either way.", "The defect is neutral at every Fermi level, with no level in the gap.", "At a charge of 0, it has 3 Te at 2.18 Å, where Sb had 6 Te at 3.00 to 3.17 Å (of which 3 Te are now 4.05 to 4.11 Å away), and lies 1.3 Å off the site.", "The chemical potentials rest on energies at 0 K in r²SCAN+rVV10, by our DFT code, of the elements, the host and any competing phases, each relaxed within its symmetry and searched for lower magnetic states in small cells. Those phases were picked from lists of known and predicted crystals by earlier calculations and learned potentials' estimates, so one may have been missed. Unmeasured cells that seem to be only the host with a little of the guest weren't counted."], "on HSE06": ["Our DFT code then relaxed the perfect cell and one of the defect's structures in HSE06, on the same lattice but without dispersion forces. The perfect cell's atoms moved by up to 0.03 Å, which gained 0.04 eV, and the defect's structures were given the same moves beforehand. The valence-band top and the gap of 0.47 eV are HSE06's by our DFT code for the crystal's own cell, whose atoms were relaxed likewise, but on a k-mesh and with its symmetry kept. That widened the gap by 0.04 eV.", "At each structure's end our DFT code searched for a lower electronic state, with the net spin free. The atoms were held in that search, so it can miss a state that is lower only once they have moved. For the states that count it found none more than 0.03 eV lower.", "With r²SCAN+rVV10, VASP also relaxed the states that are stable or nearly so in a larger supercell, of 95 atoms whose images lie 14.9 Å apart, and corrected them likewise. That changed their energies by +0.10 eV at 0. In that cell they and the perfect crystal were last relaxed with four k-points in place of one, which by itself changed their energies by up to 0.08 eV. HSE06 wasn't run in that cell, and its energies at those charges are given the same changes. Any other charge takes the change of the nearest one that was repeated.", "The defect is neutral at every Fermi level, with no level found in the gap. No positive state was found to be stable in the gap. No negative state was found to be stable in the gap.", "Counting from the valence-band top, the study from r²SCAN+rVV10's energies, in HSE06's gap of 0.43 eV on r²SCAN's structure, has no level in the gap.", "At a charge of 0, it has 3 Te at 2.17 Å, where Sb had 6 Te at 2.99 to 3.17 Å (of which 3 Te are now 4.07 to 4.12 Å away), and lies 1.3 Å off the site.", "The defect's own relaxation in HSE06 gained 0.04 eV at 0."], "on DD-RSH-CAM": ["Our DFT code then relaxed the perfect cell and one of the defect's structures in DD-RSH-CAM, on the same lattice but without dispersion forces. The perfect cell's atoms moved by up to 0.01 Å, which gained 0.00 eV, and the defect's structures were given the same moves beforehand. The valence-band top and the gap of 0.28 eV are DD-RSH-CAM's by our DFT code for the crystal's own cell, whose atoms were relaxed likewise, but on a k-mesh and with its symmetry kept. That hardly changed the gap. DD-RSH-CAM's share of exact exchange falls from 100% at short range to 3% at long range, which is the inverse of the crystal's electronic permittivity, and is half way between at 0.4 Å.", "At each structure's end our DFT code searched for a lower electronic state, with the net spin free. The atoms were held in that search, so it can miss a state that is lower only once they have moved. For the states that count it found none more than 0.03 eV lower.", "With r²SCAN+rVV10, VASP also relaxed the states that are stable or nearly so in a larger supercell, of 95 atoms whose images lie 14.9 Å apart, and corrected them likewise. That changed their energies by +0.10 eV at 0. In that cell they and the perfect crystal were last relaxed with four k-points in place of one, which by itself changed their energies by up to 0.08 eV. DD-RSH-CAM wasn't run in that cell, and its energies at those charges are given the same changes. Any other charge takes the change of the nearest one that was repeated.", "The defect is neutral at every Fermi level, with no level found in the gap. No positive state was found to be stable in the gap. No negative state was found to be stable in the gap.", "Counting from the valence-band top, the study from r²SCAN+rVV10's energies, in HSE06's gap of 0.4 eV, has no level in the gap.", "At a charge of 0, it has 3 Te at 2.18 Å, where Sb had 6 Te at 2.99 to 3.17 Å (of which 3 Te are now 4.08 to 4.13 Å away), and lies 1.3 Å off the site.", "The defect's own relaxation in DD-RSH-CAM gained 0.01 eV at 0."]}, "run_times": ["HSE06 single point, with a search for lower states, in our DFT code (50 atoms): 445 s on 8 vCPUs (Intel Xeon).", "HSE06 relaxation, with a search for lower states, in our DFT code, 2 runs (50 atoms): 333 to 416 s each on 8 vCPUs (AMD EPYC, Intel Xeon).", "HSE06 band edges of the host in our DFT code (5 atoms): 8 s on 16 vCPUs (AMD EPYC).", "HSE06 relaxation of the host's own cell in our DFT code (5 atoms): 22 s on 8 vCPUs (Intel Xeon).", "HSE06 band edges of the host in our DFT code (5 atoms): 18 s on 8 vCPUs (Intel Xeon).", "DD-RSH-CAM single point, with a search for lower states, in our DFT code (50 atoms): 737 s on 8 vCPUs (Intel Xeon).", "DD-RSH-CAM relaxation, with a search for lower states, in our DFT code, 2 runs (50 atoms): 294 to 470 s each on 8 vCPUs (Intel Xeon).", "DD-RSH-CAM band edges of the host in our DFT code (5 atoms): 7 s on 16 vCPUs (AMD EPYC).", "DD-RSH-CAM relaxation of the host's own cell in our DFT code (5 atoms): 43 s on 8 vCPUs (Intel Xeon).", "DD-RSH-CAM band edges of the host in our DFT code (5 atoms): 16 s on 8 vCPUs (AMD EPYC).", "HSE06 single point of a reference in our DFT code, 2 runs (2 to 12 atoms): 18 s each on 8 vCPUs (AMD EPYC).", "r²SCAN+rVV10 single point, with a search for lower states, in our DFT code, 2 runs (50 atoms): 74 to 114 s each on 8 vCPUs (Intel Xeon).", "r²SCAN+rVV10 single point of a reference in our DFT code, 2 runs (2 to 12 atoms): 5 s each on 8 vCPUs (AMD EPYC, Intel Xeon)."]}